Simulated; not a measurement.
{"subject": "A step of wet etching: the Si–Si bond of SiH(OSiH₃)₂–SiH₃, attacked in water by H₂SO₅, as an oxidant, with 3 further water molecules", "context": "The cluster is a free molecule that stands for one site of silicon's native oxide, with no lattice to hold it. The etchant is met in sulfuric acid with H₂O₂. Clusters and etchants are crossed systematically, so this needn't be a workable etch, and one step's rate isn't a film's etch rate.", "cluster_smiles": "[SiH3]O[SiH:1](O[SiH3])[SiH3:2]", "etchant_smiles": "[OH:3][O:4]S(O)(=O)=O", "numbered_atoms": "1 is the centre, 2 leaves it, and 3 or an atom like it attacks, and parts from 4. Protons on N, O, S and halogens are free to move, so the names are of the starting forms.", "total_charge": 0, "method": {"search": "A learned potential (OrbMol-v2), with a correction for the solvent that we fitted to DFT, searched at random for the complexes, intermediates and saddles, with protons passing directly or by way of the other molecules. It kept only paths on which the named etchant breaks the named bond, though a water may bind the centre too, and which leave the cluster's other bonds whole. So an attack by another of the molecules, on another bond or on a capping group may be faster. Most of that search ran on a quicker network that we taught to copy the potential, which then refined the lowest. All structures are closed shells, so no path by way of radicals, or of the solid's own electrons and holes, was searched.", "structures_and_vibrations": "B3LYP-D4 in PySCF, in a C-PCM continuum of water with SMD's radii (but at least 2 Å for metals), then converged the lowest candidates, followed each saddle downhill to both its ends by relaxations in short steps, and gave the vibrations, by differences of its forces. Its basis is def2-SVP on H to F, and def2-TZVP on heavier atoms without the main groups' f functions, with diffuse functions on N, chalcogens and halogens. Every structure, vibration and energy here is from DFT or beyond. ", "energies": "Final energies are single points by PySCF, in the def2-TZVPD basis with density fitting, in SMD's continuum of water at 25 °C, with SMD18's radii for Br and I and at least 2 Å for each metal. Elements past Kr have def2's scalar-relativistic core potentials, and there is no other relativity, no spin–orbit coupling and no counterpoise correction. The second continuum is C-PCM, with 1.2 times the van der Waals radii (1.32 Å for H, and at least 2.4 Å for metals) and no surface tensions. The values in a vacuum are on the same structures. There most ions with two or more negative charges don't bind their last electrons, which only the basis holds in. CCSD(T) is a composite estimate of its basis limit in a vacuum, with ωB97M-V's solvation energy added: Hartree–Fock in quadruple zeta, MP2's correlation extrapolated from triple and quadruple zeta (both by PySCF), and Psi4's DLPNO-CCSD(T) less its local MP2 in triple zeta, with its normal cut-offs, but for a tight one on pairs and looser ones on triples. The bases are jun-cc-pV(n+d)Z for H, B to F and Al to Cl, cc-pwCVnZ for the d block, and aug-cc-pwCVnZ less its highest diffuse shell for the heavier p block, with core potentials from Cu on. The d block's outer cores and the heavier p block's d shells are correlated, and other cores are frozen. On 14 small reactions of ours, the local approximation was 0.014 eV (0.6% of their mean size) from canonical CCSD(T) on average, and at most 0.04 eV (3%), and bound every complex a little too weakly.", "charges_and_bond_orders": "Charges, Wiberg's bond orders (both in intrinsic atomic orbitals) and frontier levels are ωB97M-V's in SMD. Atoms are numbered by their lines in that point's own structure, and angles are in degrees.", "free_energies": "A free energy adds to each method's energy the zero-point and thermal terms of a rigid rotor and harmonic oscillator, with Grimme's free-rotor entropy for soft modes, at 1 mol/L. Each state is the lowest arrangement that was found for it, with no symmetry number or entropy of conformers, so values are for one bond. Changes of conformer and of hydrogen bonds, the moves of protons away from an intermediate's centre or within the reactants' and products' complexes, and a metal's uptake of water are all taken to be fast.", "barriers_and_rates": "The barrier is the largest rise in free energy along the path, from the separate reactants, their complex, or any intermediate that is reached before that rise's top. B3LYP-D4, with estimated thermal terms, judges which minima off the path are so reached. But where such a minimum seemed deep enough to raise the barrier, and its way in lay within about 30 kJ/mol of that top, ωB97M-V at 25 °C settles it for all methods. Every method's barrier is along the path that is lowest by ωB97M-V, which needn't be its own lowest. Rates are Eyring's, with no tunnelling or recrossing. The continuum is that of pure water at 25 °C at every temperature, which is a rough stand-in for a hot or concentrated bath, and its own entropy is counted in the energy. Bringing molecules together costs a gas's entropy here, so a barrier from the separate reactants probably grows too fast with temperature, by roughly 15 kJ/mol in 100 K, and these rates give no reliable activation energy."}, "known_errors": "These calculations missed their check against measurements, in every method. On 31 measured rates of molecules in water, ωB97M-V's barriers are 13 kJ/mol (17%) off on average, which is over a hundredfold in rate. It orders 49 of 53 clearly different pairs of molecules' rates rightly, but its differences are about as far off as the measured ones are large. Against 19 etch rates of Si, Ge and their compounds, each taken as one site's barrier, it's 27 kJ/mol (30%) off, and orders only 16 of 21 clear pairs rightly, so it doesn't predict selectivities. Its 22 activation energies are 30 kJ/mol (51%) too low on average. No molecule tested an oxidation, fluoride's attack on Si, or any bond of Si or Ge but Si–O, and nothing tested HfO₂, ZrO₂, a low-k film or any III–V compound but AlN. For Si–Si and Si–H bonds, ωB97M-V's barriers are 4 kJ/mol (5%) off on average against five etch rates of silicon, in baths with no oxidant. In our oxidations by peroxides, ωB97M-V is on average 14 kJ/mol (about 12% of the barrier) above CCSD(T) at 100 highest saddles whose O–O is over 1.7 Å, by up to 49, but on average level with it at 292 shorter ones. So a barrier with a long O–O is probably too high, and its choice between two mechanisms with unlike O–O lengths is unreliable. The products' complex is the lowest oxidised form that was found, which may lie further steps beyond the last saddle. In our own tests, three new searches in place of the one, with an earlier and less thorough way of following them up, moved 102 barriers by 4 kJ/mol (6%) on average, 13 of them by over 10, and by at most 26. Converging and vibrating the structures again in a triple-zeta basis on every atom moved 21 smaller cases' barriers by 1.2 kJ/mol (1.4%) on average, and by at most 4. The forces leave out the grid's response. Adding it, on a finer grid, moved 34 structures' free energies by 0.3 kJ/mol on average (0.4% of a typical barrier), and by at most 3.", "separate_reactants": {"about": "The zero of every level is the cluster alone at 1 mol/L, and the etchant together with its waters at 1 mol/L, each in the continuum. That leaves out the coming together of HSO₅⁻ and H₃O⁺ from a dilute bath, whose free energy is +20 kJ/mol by ωB97M-V at 1 mol/L, from three waters round each.", "cluster": {"centre": "Si3", "centre's_charge": 1.24, "centre's_neighbours": [{"atoms": "Si3–Si4", "group": "SiH₃, which leaves", "length_ang": 2.351, "bond_order": 0.93, "charge": 0.31}, {"atoms": "Si3–O2", "group": "O(Si)", "length_ang": 1.641, "bond_order": 0.73, "charge": -1.01, "hydrogen_bonds_accepted": 0, "angle_from_the_leaving_atom": 110}, {"atoms": "Si3–O5", "group": "O(Si)", "length_ang": 1.641, "bond_order": 0.73, "charge": -1.01, "hydrogen_bonds_accepted": 0, "angle_from_the_leaving_atom": 110}, {"atoms": "Si3–H10", "group": "H", "length_ang": 1.479, "bond_order": 0.88, "charge": -0.18, "angle_from_the_leaving_atom": 114}], "highest_filled_eV": -9.711, "lowest_empty_eV": 0.897}, "etchant_with_its_waters": {"molecules": "HSO₅⁻ + H₃O⁺ + 2 H₂O", "highest_filled_eV": -10.793}}, "mechanism": "oxidation in one step", "lowest_path_found": [{"point": "the reactants' complex", "molecules": "Si₄H₁₀O₂ + HSO₅⁻ + H₃O⁺ + 2 H₂O", "free_energy_at_25_C_kJ_per_mol": {"ωB97M-V": 29.6, "PBE0-D3(BJ)": 25.3, "r²SCAN-D4": 26.2, "LC-ωPBE-D3(BJ)": 26.5, "ωB97M-V in C-PCM": 32.1}, "energy_without_thermal_terms_by_ωB97M-V_kJ_per_mol": -31.2, "centre": "Si3", "centre's_charge": 1.2, "centre's_neighbours": [{"atoms": "Si3–Si6", "group": "SiH₃, which leaves", "length_ang": 2.344, "bond_order": 0.94, "charge": 0.35}, {"atoms": "Si3–O2", "group": "O(Si)", "length_ang": 1.657, "bond_order": 0.7, "charge": -1.0, "hydrogen_bonds_accepted": 1, "angle_from_the_leaving_atom": 111}, {"atoms": "Si3–O4", "group": "O(Si)", "length_ang": 1.662, "bond_order": 0.71, "charge": -0.99, "hydrogen_bonds_accepted": 1, "angle_from_the_leaving_atom": 110}, {"atoms": "Si3–H19", "group": "H", "length_ang": 1.482, "bond_order": 0.88, "charge": -0.17, "angle_from_the_leaving_atom": 114}]}, {"point": "saddle 1", "what": "Between the two ends of its descents, Si3–O7 forms, Si6–O7 forms, Si3–Si6 breaks, O7–O8 breaks, H28 moves from O7 to O13 and H32 moves from O15 to O11.", "unstable_mode_per_cm": "389i", "that_mode_mostly_changes": ["O7–H28", "O13–H28"], "free_energy_at_25_C_kJ_per_mol": {"ωB97M-V": 96.5, "PBE0-D3(BJ)": 94.4, "r²SCAN-D4": 82.4, "LC-ωPBE-D3(BJ)": 96.2, "ωB97M-V in C-PCM": 102.4}, "energy_without_thermal_terms_by_ωB97M-V_kJ_per_mol": 43.6, "centre": "Si3", "centre's_charge": 1.2, "centre's_neighbours": [{"atoms": "Si3–Si6", "group": "SiH₃, which leaves", "length_ang": 2.359, "bond_order": 0.91, "charge": 0.33}, {"atoms": "Si3–O2", "group": "O(Si)", "length_ang": 1.704, "bond_order": 0.63, "charge": -0.97, "hydrogen_bonds_accepted": 1, "angle_from_the_leaving_atom": 118}, {"atoms": "Si3–O4", "group": "O(Si)", "length_ang": 1.648, "bond_order": 0.71, "charge": -1.0, "hydrogen_bonds_accepted": 0, "angle_from_the_leaving_atom": 125}, {"atoms": "Si3–O7", "group": "O(O)", "length_ang": 2.065, "bond_order": 0.29, "charge": -0.46, "hydrogen_bonds_accepted": 1, "angle_from_the_leaving_atom": 83}, {"atoms": "Si3–H19", "group": "H", "length_ang": 1.52, "bond_order": 0.77, "charge": -0.26, "angle_from_the_leaving_atom": 93}], "other_changing_bonds": [{"atoms": "Si6–O7", "length_ang": 2.927, "bond_order": 0.04}, {"atoms": "O7–O8", "length_ang": 1.464, "bond_order": 0.94}, {"atoms": "O7–H28", "length_ang": 1.273, "bond_order": 0.37}, {"atoms": "O11–H32", "length_ang": 1.518, "bond_order": 0.18}, {"atoms": "O13–H28", "length_ang": 1.156, "bond_order": 0.47}, {"atoms": "O15–H32", "length_ang": 1.027, "bond_order": 0.63}]}, {"point": "the products' complex", "molecules": "Si₄H₁₀O₃ + HSO₄⁻ + H₃O⁺ + 2 H₂O", "free_energy_at_25_C_kJ_per_mol": {"ωB97M-V": -526.3, "PBE0-D3(BJ)": -502.3, "r²SCAN-D4": -508.4, "LC-ωPBE-D3(BJ)": -521.3, "ωB97M-V in C-PCM": -526.4}, "energy_without_thermal_terms_by_ωB97M-V_kJ_per_mol": -597.4, "centre": "Si3", "centre's_charge": 1.68, "centre's_neighbours": [{"atoms": "Si3–Si6", "group": "SiH₃(O), which leaves", "length_ang": 3.103, "bond_order": 0, "charge": 1.02}, {"atoms": "Si3–O2", "group": "O(Si)", "length_ang": 1.636, "bond_order": 0.72, "charge": -1.0, "hydrogen_bonds_accepted": 1}, {"atoms": "Si3–O4", "group": "O(Si)", "length_ang": 1.607, "bond_order": 0.77, "charge": -1.0, "hydrogen_bonds_accepted": 0}, {"atoms": "Si3–O7", "group": "O(Si)", "length_ang": 1.648, "bond_order": 0.69, "charge": -1.0, "hydrogen_bonds_accepted": 1}, {"atoms": "Si3–H19", "group": "H", "length_ang": 1.465, "bond_order": 0.85, "charge": -0.19}]}], "barrier": {"at_25_C_kJ_per_mol": {"ωB97M-V": 96.5, "PBE0-D3(BJ)": 94.4, "r²SCAN-D4": 82.4, "LC-ωPBE-D3(BJ)": 96.2, "ωB97M-V in C-PCM": 102.4}, "range_over_the_methods_kJ_per_mol": 20.0, "that_range_as_percent_of_ωB97M-V's_barrier": 21, "by_ωB97M-V_it_runs": "from the separate reactants to saddle 1", "its_parts_by_ωB97M-V_kJ_per_mol": {"energy_in_a_vacuum": 18.4, "the_continuum": 25.2, "zero_point_energy": -4.8, "thermal_enthalpy": -0.5, "minus_T_times_entropy": 58.3}, "the_same_rise_by_the_structures'_B3LYP-D4_kJ_per_mol": 96.1}, "rates": [{"celsius": 25, "barrier_by_ωB97M-V_kJ_per_mol": 96.5, "log10_of_the_rate_per_second_with_1_mol_per_L_of_etchant_with_its_parts_together": {"ωB97M-V": -4.1, "PBE0-D3(BJ)": -3.7, "r²SCAN-D4": -1.6, "LC-ωPBE-D3(BJ)": -4.1, "ωB97M-V in C-PCM": -5.1}}, {"celsius": 80, "barrier_by_ωB97M-V_kJ_per_mol": 107.3, "log10_of_the_rate_per_second_with_1_mol_per_L_of_etchant_with_its_parts_together": {"ωB97M-V": -3.0, "PBE0-D3(BJ)": -2.7, "r²SCAN-D4": -0.9, "LC-ωPBE-D3(BJ)": -3.0, "ωB97M-V in C-PCM": -3.9}}, {"celsius": 130, "barrier_by_ωB97M-V_kJ_per_mol": 117.1, "log10_of_the_rate_per_second_with_1_mol_per_L_of_etchant_with_its_parts_together": {"ωB97M-V": -2.3, "PBE0-D3(BJ)": -2.0, "r²SCAN-D4": -0.4, "LC-ωPBE-D3(BJ)": -2.2, "ωB97M-V in C-PCM": -3.0}}], "another_path": {"mechanism": "oxidation in several steps", "points": ["the reactants' complex", {"point": "saddle 2", "what": "Between the two ends of its descents, Si3–O7 forms, H26 moves from O15 to O2 and H28 moves from O7 to O13.", "unstable_mode_per_cm": "342i", "that_mode_mostly_changes": ["O15–H26", "O2–H26"], "free_energy_at_25_C_kJ_per_mol": {"ωB97M-V": 81.2, "PBE0-D3(BJ)": 84.3, "r²SCAN-D4": 80.9, "LC-ωPBE-D3(BJ)": 78.5, "ωB97M-V in C-PCM": 83.3}, "energy_without_thermal_terms_by_ωB97M-V_kJ_per_mol": 32.1, "centre": "Si3", "centre's_charge": 1.17, "centre's_neighbours": [{"atoms": "Si3–Si6", "group": "SiH₃, which leaves", "length_ang": 2.346, "bond_order": 0.94, "charge": 0.36}, {"atoms": "Si3–O2", "group": "OH(Si)", "length_ang": 1.784, "bond_order": 0.5, "charge": -0.89, "hydrogen_bonds_accepted": 0, "angle_from_the_leaving_atom": 101}, {"atoms": "Si3–O4", "group": "O(Si)", "length_ang": 1.633, "bond_order": 0.74, "charge": -1.0, "hydrogen_bonds_accepted": 0, "angle_from_the_leaving_atom": 118}, {"atoms": "Si3–O7", "group": "OH(O)", "length_ang": 2.321, "bond_order": 0.19, "charge": -0.38, "hydrogen_bonds_accepted": 0, "angle_from_the_leaving_atom": 84}, {"atoms": "Si3–H19", "group": "H", "length_ang": 1.473, "bond_order": 0.88, "charge": -0.16, "angle_from_the_leaving_atom": 121}], "other_changing_bonds": [{"atoms": "O2–H26", "length_ang": 1.167, "bond_order": 0.45}, {"atoms": "O7–H28", "length_ang": 1.039, "bond_order": 0.63}, {"atoms": "O13–H28", "length_ang": 1.506, "bond_order": 0.2}, {"atoms": "O15–H26", "length_ang": 1.252, "bond_order": 0.37}]}, {"point": "intermediate 1", "what": "an adduct", "molecules": "Si₄H₁₁SO₇⁻ + H₃O⁺ + 2 H₂O", "free_energy_at_25_C_kJ_per_mol": {"PBE0-D3(BJ)": 74.4, "r²SCAN-D4": 70.1, "LC-ωPBE-D3(BJ)": 70.3, "ωB97M-V in C-PCM": 78.3}, "energy_without_thermal_terms_by_ωB97M-V_kJ_per_mol": 14.9, "centre": "Si3", "centre's_charge": 1.17, "centre's_neighbours": [{"atoms": "Si3–Si6", "group": "SiH₃, which leaves", "length_ang": 2.352, "bond_order": 0.93, "charge": 0.34}, {"atoms": "Si3–O2", "group": "OH(Si)", "length_ang": 2.039, "bond_order": 0.3, "charge": -0.85, "hydrogen_bonds_accepted": 0, "angle_from_the_leaving_atom": 90}, {"atoms": "Si3–O4", "group": "O(Si)", "length_ang": 1.654, "bond_order": 0.7, "charge": -1.0, "hydrogen_bonds_accepted": 0, "angle_from_the_leaving_atom": 115}, {"atoms": "Si3–O7", "group": "O(O)", "length_ang": 1.814, "bond_order": 0.51, "charge": -0.49, "hydrogen_bonds_accepted": 1, "angle_from_the_leaving_atom": 100}, {"atoms": "Si3–H19", "group": "H", "length_ang": 1.478, "bond_order": 0.86, "charge": -0.17, "angle_from_the_leaving_atom": 124}]}, {"point": "saddle 3", "what": "Between the two ends of its descents, Si6–O7 forms, Si3–Si6 breaks, O7–O8 breaks and H30 moves from O4 to O12.", "unstable_mode_per_cm": "447i", "that_mode_mostly_changes": ["O7–O8", "Si6–O7"], "free_energy_at_25_C_kJ_per_mol": {"ωB97M-V": 105.5, "PBE0-D3(BJ)": 93.6, "r²SCAN-D4": 67.6, "LC-ωPBE-D3(BJ)": 119.3, "ωB97M-V in C-PCM": 103.4}, "energy_without_thermal_terms_by_ωB97M-V_kJ_per_mol": 48.6, "centre": "Si3", "centre's_charge": 1.28, "centre's_neighbours": [{"atoms": "Si3–Si6", "group": "SiH₃, which leaves", "length_ang": 2.416, "bond_order": 0.75, "charge": 0.36}, {"atoms": "Si3–O2", "group": "O(Si)", "length_ang": 1.705, "bond_order": 0.57, "charge": -1.03, "hydrogen_bonds_accepted": 0, "angle_from_the_leaving_atom": 91}, {"atoms": "Si3–O4", "group": "OH(Si)", "length_ang": 1.786, "bond_order": 0.51, "charge": -0.82, "hydrogen_bonds_accepted": 0, "angle_from_the_leaving_atom": 118}, {"atoms": "Si3–O7", "group": "O(O)", "length_ang": 1.761, "bond_order": 0.57, "charge": -0.53, "hydrogen_bonds_accepted": 1, "angle_from_the_leaving_atom": 76}, {"atoms": "Si3–H19", "group": "H", "length_ang": 1.477, "bond_order": 0.86, "charge": -0.19, "angle_from_the_leaving_atom": 130}], "other_changing_bonds": [{"atoms": "O4–H30", "length_ang": 1.048, "bond_order": 0.59}, {"atoms": "Si6–O7", "length_ang": 2.628, "bond_order": 0.13}, {"atoms": "O7–O8", "length_ang": 1.626, "bond_order": 0.76}, {"atoms": "O12–H30", "length_ang": 1.455, "bond_order": 0.22}]}, "the products' complex"], "barrier_at_25_C_kJ_per_mol": {"ωB97M-V": 105.5, "PBE0-D3(BJ)": 93.6, "r²SCAN-D4": 80.9, "LC-ωPBE-D3(BJ)": 119.3, "ωB97M-V in C-PCM": 103.4}}, "net_reaction": {"about": "That bond's reaction with the neutral reagent, between separate molecules in the continuum with no explicit water, each at 1 mol/L but for water, which is pure. The path's own products may differ from these, as by taking up water. Against eight measured equilibria, ωB97M-V's net reactions are 28 kJ/mol (109%) too favourable for the four in which HF replaces a borate's OH, and 6 (47%) off on average for the rest.", "smiles": "O=S(=O)(O)OO + [SiH3]O[SiH]([SiH3])O[SiH3] >> O=S(=O)(O)O + [SiH3]O[SiH](O[SiH3])O[SiH3]", "free_energy_at_25_C_kJ_per_mol": {"ωB97M-V": -574.6, "PBE0-D3(BJ)": -547.7, "r²SCAN-D4": -555.4, "LC-ωPBE-D3(BJ)": -566.0, "CCSD(T)": -581.8, "ωB97M-V in C-PCM": -575.1}, "energy_without_thermal_terms_by_ωB97M-V_kJ_per_mol": -582.2}, "other_saddles_or_held_points": {"about": "These are the structures' own B3LYP-D4 energies, with no thermal terms, above the reactants' complex. None is on the paths above.", "list": [{"between": ["the products' complex", "an adduct"], "is_a_saddle": true, "energy_kJ_per_mol": 72.6, "changing_bonds_ang": ["Si–Si 2.40", "Si–O 1.81", "Si–O 2.60", "O–O 1.54", "O–H 1.50", "O–H 1.03"]}, {"between": ["the reactants' complex", "the products' complex"], "is_a_saddle": true, "energy_kJ_per_mol": 78.8, "changing_bonds_ang": ["Si–Si 2.46", "Si–O 1.92", "Si–O 2.63", "O–O 1.67", "O–H 1.05", "O–H 1.52", "O–H 1.03", "O–H 1.48"]}, {"between": ["the reactants' complex", "an adduct"], "is_a_saddle": true, "energy_kJ_per_mol": 86.8, "changing_bonds_ang": ["Si–O 1.95", "O–H 1.47", "O–H 1.05", "O–H 1.22", "O–H 1.20"]}]}, "starts_in_the_search": 7850, "series": ["SiH–SiH₃, with SiH₃ or OSiH₃ on the centre, in which what changes is the number of OSiH₃ groups on the centre", "SiH(OSiH₃)₂–SiH₃ with each etchant"], "structures_ang": {"the separate cluster": ["Si -0.130 -2.521 0.706", "O -0.187 -1.541 -0.617", "Si -0.222 -0.019 -1.230", "Si -2.047 1.151 -0.322", "O 1.175 0.759 -0.861", "Si 2.127 1.476 0.278", "H 1.213 -2.439 1.330", "H -1.158 -2.097 1.688", "H -0.397 -3.907 0.261", "H -0.267 -0.149 -2.703", "H -3.322 0.463 -0.657", "H -2.097 2.537 -0.858", "H -1.918 1.218 1.158", "H 3.106 2.340 -0.419", "H 1.288 2.294 1.187", "H 2.836 0.436 1.060"], "the reactants' complex": ["Si -2.596 0.509 1.603", "O -1.377 0.966 0.555", "Si -1.223 1.637 -0.952", "O 0.390 1.481 -1.324", "Si 1.693 2.524 -1.467", "Si -2.507 0.474 -2.531", "O 1.236 0.542 1.445", "O 1.099 0.179 2.829", "S 0.945 -1.475 2.968", "O 2.147 -2.042 2.376", "O 0.852 -1.583 4.405", "O -0.273 -1.807 2.242", "O -0.576 -2.517 -0.378", "O 1.174 -1.157 -1.566", "O 3.215 -1.559 -0.133", "H -2.059 0.579 2.975", "H -3.044 -0.858 1.265", "H -3.724 1.457 1.439", "H -1.527 3.085 -0.862", "H 1.598 3.558 -0.412", "H 2.909 1.701 -1.304", "H 1.663 3.152 -2.806", "H -3.930 0.483 -2.105", "H -2.032 -0.930 -2.625", "H -2.382 1.134 -3.856", "H 0.299 0.690 1.169", "H 0.417 -1.714 -1.101", "H -1.480 -2.274 -0.632", "H -0.493 -2.278 0.576", "H 2.036 -1.291 -0.993", "H 0.915 -0.204 -1.499", "H 2.864 -1.694 0.778", "H 3.770 -0.764 -0.079"], "saddle 1": ["Si -0.929 1.789 -3.004", "O -0.851 1.293 -1.404", "Si -0.992 -0.328 -0.897", "O 0.323 -1.266 -1.225", "Si 1.939 -1.481 -1.392", "Si -2.688 -0.858 0.655", "O -0.007 0.308 0.803", "O 1.341 0.789 0.498", "S 1.943 1.696 1.734", "O 2.018 0.830 2.893", "O 0.984 2.795 1.916", "O 3.206 2.095 1.159", "O 0.379 -1.490 2.389", "O 0.343 -3.801 1.209", "O -1.029 3.106 0.391", "H -0.064 0.915 -3.827", "H -0.434 3.183 -3.017", "H -2.324 1.738 -3.496", "H -1.822 -0.777 -2.090", "H 2.136 -2.633 -2.308", "H 2.585 -1.801 -0.098", "H 2.572 -0.282 -1.991", "H -2.945 -2.322 0.553", "H -3.904 -0.155 0.160", "H -2.504 -0.518 2.089", "H -0.989 3.985 -0.031", "H -0.189 -3.732 0.399", "H 0.195 -0.648 1.618", "H 1.234 -1.301 2.814", "H 1.208 -4.127 0.912", "H 0.434 -2.393 1.925", "H -0.213 3.007 1.007", "H -0.954 2.384 -0.343"], "the products' complex": ["Si 2.122 -0.404 -2.212", "O 2.001 -0.368 -0.550", "Si 1.850 0.704 0.676", "O 1.758 2.199 0.095", "Si 1.319 3.571 -0.704", "Si -0.016 -0.514 2.837", "O 0.461 0.372 1.499", "O -1.376 2.055 0.367", "S -2.176 1.258 -0.769", "O -3.257 0.546 -0.090", "O -2.627 2.303 -1.660", "O -1.195 0.340 -1.369", "O 0.930 -2.832 0.383", "O -1.221 -2.239 -0.871", "O -3.293 -2.127 0.606", "H 3.503 -0.804 -2.564", "H 1.826 0.937 -2.762", "H 1.161 -1.406 -2.718", "H 2.989 0.557 1.586", "H 2.560 4.229 -1.174", "H 0.465 3.238 -1.863", "H 0.602 4.470 0.227", "H -0.505 0.440 3.856", "H -1.103 -1.424 2.426", "H 1.148 -1.271 3.349", "H -0.786 1.439 0.870", "H -1.163 -1.253 -1.082", "H 1.340 -3.665 0.100", "H 1.534 -2.124 0.085", "H -2.030 -2.322 -0.236", "H -0.367 -2.508 -0.364", "H -3.374 -1.153 0.479", "H -3.081 -2.245 1.546"], "saddle 2": ["Si -2.894 -0.266 2.564", "O -2.689 0.094 0.912", "Si -1.141 0.130 0.026", "O -0.208 -0.138 1.339", "Si 1.058 -0.804 2.159", "Si -1.450 -1.648 -1.473", "O 0.837 0.462 -1.143", "O 1.766 -0.593 -0.849", "S 2.694 -0.963 -2.195", "O 1.763 -1.302 -3.249", "O 3.471 0.240 -2.466", "O 3.446 -2.063 -1.629", "O 1.944 2.455 -0.015", "O 4.528 1.762 -0.385", "O -4.699 0.540 -0.358", "H -4.357 -0.241 2.763", "H -2.226 0.769 3.377", "H -2.340 -1.607 2.834", "H -1.208 1.526 -0.437", "H 2.266 0.034 2.005", "H 0.663 -0.841 3.587", "H 1.314 -2.181 1.682", "H -1.411 -1.151 -2.870", "H -0.407 -2.683 -1.279", "H -2.781 -2.260 -1.221", "H -3.650 0.318 0.289", "H 4.871 1.196 0.323", "H 1.292 1.296 -0.721", "H 1.794 3.283 -0.498", "H 4.298 1.147 -1.115", "H 2.921 2.281 -0.082", "H -4.624 1.372 -0.858", "H -4.839 -0.163 -1.018"], "intermediate 1": ["Si -2.886 -0.567 2.401", "O -2.619 0.075 0.867", "Si -0.815 0.146 -0.082", "O -0.202 -0.226 1.409", "Si 1.069 -0.816 2.270", "Si -1.444 -1.711 -1.379", "O 0.760 0.572 -0.874", "O 1.697 -0.535 -0.811", "S 2.380 -0.804 -2.307", "O 1.287 -1.012 -3.231", "O 3.161 0.394 -2.602", "O 3.167 -1.973 -1.973", "O 2.126 2.508 0.141", "O 4.360 1.988 -0.778", "O -4.601 0.721 -0.652", "H -4.357 -0.605 2.567", "H -2.279 0.305 3.427", "H -2.328 -1.933 2.472", "H -1.202 1.538 -0.393", "H 2.240 0.086 2.154", "H 0.640 -0.882 3.686", "H 1.430 -2.174 1.802", "H -1.792 -1.291 -2.762", "H -0.375 -2.738 -1.442", "H -2.649 -2.348 -0.783", "H -3.414 0.336 0.287", "H 4.925 1.504 -0.154", "H 1.542 1.758 -0.242", "H 3.132 2.310 -0.193", "H 4.081 1.328 -1.461", "H 2.104 2.430 1.112", "H -4.716 0.062 -1.356", "H -4.421 1.554 -1.117"], "saddle 3": ["Si 3.342 0.504 -2.719", "O 2.415 0.658 -1.373", "Si 0.978 0.141 -0.614", "O 1.799 0.386 0.954", "Si 3.475 0.738 1.167", "Si -0.235 1.995 -1.578", "O -0.585 0.087 0.195", "O -0.777 -1.114 1.274", "S -0.942 -0.470 2.730", "O -2.107 0.400 2.723", "O -1.058 -1.643 3.570", "O 0.304 0.295 2.958", "O -2.419 -3.194 -0.265", "O -2.898 -0.738 -0.813", "O -4.336 0.013 1.128", "H 4.758 0.711 -2.334", "H 2.952 1.520 -3.727", "H 3.179 -0.850 -3.307", "H 1.007 -1.282 -1.007", "H 3.606 0.698 2.638", "H 4.269 -0.326 0.532", "H 3.773 2.082 0.647", "H 0.087 1.977 -3.031", "H 0.388 3.200 -0.968", "H -1.706 2.088 -1.426", "H -2.014 -0.340 -0.559", "H -3.621 0.192 1.782", "H -2.056 -3.728 -0.990", "H -1.678 -3.060 0.351", "H 1.201 0.360 1.815", "H -3.554 -0.418 -0.071", "H -4.782 0.864 0.988", "H -2.765 -1.747 -0.672"]}, "run_times": ["search by a learned potential (OrbMol-v2) plus a model of solvation (33 atoms): 938 s on 32 vCPUs (AMD EPYC).", "convergence of saddles, with the descents to their ends, by B3LYP-D4 in C-PCM water, in PySCF, 8 runs (33 atoms): 1,291 to 5,292 s each on 16 vCPUs (AMD EPYC, Intel Xeon).", "relaxation of the lowest candidates by B3LYP-D4 in C-PCM water, in PySCF, 3 runs (33 atoms): 829 to 1,268 s each on 16 vCPUs (AMD EPYC).", "vibrations by B3LYP-D4 in C-PCM water, in PySCF, 6 runs (33 atoms): 1,031 to 2,644 s each on 32 vCPUs (AMD EPYC, Intel Xeon).", "def2-TZVPD single points in PySCF, in four functionals in SMD water, and in ωB97M-V also in C-PCM and a vacuum, 11 runs (33 atoms): 1,211 to 1,505 s each on 8 vCPUs (AMD EPYC, Intel Xeon).", "search by a learned potential (OrbMol-v2) plus a model of solvation, 3 runs (16 to 17 atoms): 148 to 750 s each on 16 vCPUs (AMD EPYC).", "relaxation of the lowest candidates by B3LYP-D4 in C-PCM water, in PySCF, 3 runs (7 to 16 atoms): 51 to 212 s each on 4 vCPUs (AMD EPYC).", "vibrations by B3LYP-D4 in C-PCM water, in PySCF, 3 runs (16 to 17 atoms): 169 to 281 s each on 16 vCPUs (AMD EPYC).", "relaxation of the lowest candidates by B3LYP-D4 in C-PCM water, in PySCF, 2 runs (17 atoms): 175 to 199 s each on 8 vCPUs (AMD EPYC).", "search by a learned potential (OrbMol-v2) plus a model of solvation, 2 runs (7 to 8 atoms): 141 to 193 s each on 4 vCPUs (AMD EPYC).", "vibrations by B3LYP-D4 in C-PCM water, in PySCF, 2 runs (7 to 8 atoms): 86 to 151 s each on 4 vCPUs (AMD EPYC).", "def2-TZVPD single points in PySCF, in four functionals in SMD water, and in ωB97M-V also in C-PCM and a vacuum, 5 runs (7 to 17 atoms): 83 to 347 s each on 4 vCPUs (AMD EPYC)."]}